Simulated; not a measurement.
{"formula": "C6H14Cl3N2NaO8", "space_group": "P-1", "property": "electric field gradients and quadrupole couplings", "method": {"name": "r²SCAN+rVV10", "program": "dft", "known_error": "In our tests on 74 crystals, 83 quadrupole couplings of various elements lay typically 10% from the measured ones, and within 25% four times in five, though small ones can be far off."}, "notes": ["The gradients are for atoms at rest. Vzz is the tensor's principal value of largest size. A coupling is the size of eQVzz/h, for the isotope's tabulated quadrupole moment Q (Stone, IAEA, INDC(NDS)-0833, 2021). A site's number counts its element's sites in the structure's order.", "Our tests had no ²H, and no ¹⁴N in a molecule. Where water or a CH₃, NH₃ or NH₄ group turns, a measured coupling is an average, and can be far smaller.", "The remaining notes are on the crystal's structure and ground state.", "The gap in r²SCAN+rVV10 is typically 20 to 30% too narrow, by our tests."], "caution": "Some of these results are doubtful; see the notes after them.", "values": {"sites": {"Na": {"Vzz_1e21_V_per_m2": 0.93, "asymmetry": 0.13, "isotope": "23Na", "quadrupole_coupling_size_MHz": 2.35, "highest_NQR_line_MHz": 1.18}, "C1": {"Vzz_1e21_V_per_m2": 2.35, "asymmetry": 0.7}, "C2": {"Vzz_1e21_V_per_m2": 3.29, "asymmetry": 0.08}, "C3": {"Vzz_1e21_V_per_m2": 3.04, "asymmetry": 0.41}, "C4": {"Vzz_1e21_V_per_m2": -2.13, "asymmetry": 0.92}, "C5": {"Vzz_1e21_V_per_m2": 1.88, "asymmetry": 0.87}, "C6": {"Vzz_1e21_V_per_m2": 3.83, "asymmetry": 0.24}, "O1": {"Vzz_1e21_V_per_m2": -13.3, "asymmetry": 0.86, "isotope": "17O", "quadrupole_coupling_size_MHz": 8.21, "highest_NQR_line_MHz": 2.22}, "O2": {"Vzz_1e21_V_per_m2": -14.2, "asymmetry": 0.75, "isotope": "17O", "quadrupole_coupling_size_MHz": 8.79, "highest_NQR_line_MHz": 2.42}, "O3": {"Vzz_1e21_V_per_m2": -12.1, "asymmetry": 0.85, "isotope": "17O", "quadrupole_coupling_size_MHz": 7.48, "highest_NQR_line_MHz": 2.03}, "O4": {"Vzz_1e21_V_per_m2": -14.9, "asymmetry": 0.76, "isotope": "17O", "quadrupole_coupling_size_MHz": 9.2, "highest_NQR_line_MHz": 2.53}, "O5": {"Vzz_1e21_V_per_m2": -12.3, "asymmetry": 0.56, "isotope": "17O", "quadrupole_coupling_size_MHz": 7.64, "highest_NQR_line_MHz": 2.17}, "O6": {"Vzz_1e21_V_per_m2": -12.0, "asymmetry": 0.93, "isotope": "17O", "quadrupole_coupling_size_MHz": 7.4, "highest_NQR_line_MHz": 1.98}, "O7": {"Vzz_1e21_V_per_m2": -13.0, "asymmetry": 0.85, "isotope": "17O", "quadrupole_coupling_size_MHz": 8.05, "highest_NQR_line_MHz": 2.18}, "O8": {"Vzz_1e21_V_per_m2": -12.6, "asymmetry": 0.52, "isotope": "17O", "quadrupole_coupling_size_MHz": 7.82, "highest_NQR_line_MHz": 2.24}, "N1": {"Vzz_1e21_V_per_m2": -7.56, "asymmetry": 0.4, "isotope": "14N", "quadrupole_coupling_size_MHz": 3.74, "highest_NQR_line_MHz": 3.18}, "N2": {"Vzz_1e21_V_per_m2": -6.92, "asymmetry": 0.41, "isotope": "14N", "quadrupole_coupling_size_MHz": 3.42, "highest_NQR_line_MHz": 2.91}, "H1": {"Vzz_1e21_V_per_m2": 3.66, "asymmetry": 0.13, "isotope": "2H", "quadrupole_coupling_size_MHz": 0.253, "highest_NQR_line_MHz": 0.198}, "H2": {"Vzz_1e21_V_per_m2": 3.94, "asymmetry": 0.12, "isotope": "2H", "quadrupole_coupling_size_MHz": 0.273, "highest_NQR_line_MHz": 0.213}, "H3": {"Vzz_1e21_V_per_m2": 3.44, "asymmetry": 0.13, "isotope": "2H", "quadrupole_coupling_size_MHz": 0.238, "highest_NQR_line_MHz": 0.186}, "H4": {"Vzz_1e21_V_per_m2": 3.58, "asymmetry": 0.12, "isotope": "2H", "quadrupole_coupling_size_MHz": 0.247, "highest_NQR_line_MHz": 0.193}, "H5": {"Vzz_1e21_V_per_m2": 3.34, "asymmetry": 0.12, "isotope": "2H", "quadrupole_coupling_size_MHz": 0.231, "highest_NQR_line_MHz": 0.18}, "H6": {"Vzz_1e21_V_per_m2": 3.19, "asymmetry": 0.11, "isotope": "2H", "quadrupole_coupling_size_MHz": 0.221, "highest_NQR_line_MHz": 0.172}, "H7": {"Vzz_1e21_V_per_m2": 3.32, "asymmetry": 0.1, "isotope": "2H", "quadrupole_coupling_size_MHz": 0.23, "highest_NQR_line_MHz": 0.178}, "H8": {"Vzz_1e21_V_per_m2": 3.22, "asymmetry": 0.19, "isotope": "2H", "quadrupole_coupling_size_MHz": 0.223, "highest_NQR_line_MHz": 0.178}, "H9": {"Vzz_1e21_V_per_m2": 3.26, "asymmetry": 0.19, "isotope": "2H", "quadrupole_coupling_size_MHz": 0.225, "highest_NQR_line_MHz": 0.179}, "H10": {"Vzz_1e21_V_per_m2": 3.65, "asymmetry": 0.13, "isotope": "2H", "quadrupole_coupling_size_MHz": 0.252, "highest_NQR_line_MHz": 0.197}, "H11": {"Vzz_1e21_V_per_m2": 3.93, "asymmetry": 0.12, "isotope": "2H", "quadrupole_coupling_size_MHz": 0.272, "highest_NQR_line_MHz": 0.212}, "H12": {"Vzz_1e21_V_per_m2": 3.5, "asymmetry": 0.11, "isotope": "2H", "quadrupole_coupling_size_MHz": 0.242, "highest_NQR_line_MHz": 0.188}, "H13": {"Vzz_1e21_V_per_m2": 3.37, "asymmetry": 0.12, "isotope": "2H", "quadrupole_coupling_size_MHz": 0.233, "highest_NQR_line_MHz": 0.182}, "H14": {"Vzz_1e21_V_per_m2": 3.34, "asymmetry": 0.13, "isotope": "2H", "quadrupole_coupling_size_MHz": 0.231, "highest_NQR_line_MHz": 0.181}, "Cl1": {"Vzz_1e21_V_per_m2": 36.6, "asymmetry": 0.11, "Vzz_axis": "towards a neighbouring C", "isotope": "35Cl", "quadrupole_coupling_size_MHz": 72.3, "highest_NQR_line_MHz": 36.2}, "Cl2": {"Vzz_1e21_V_per_m2": 36.2, "asymmetry": 0.07, "Vzz_axis": "towards a neighbouring C", "isotope": "35Cl", "quadrupole_coupling_size_MHz": 71.5, "highest_NQR_line_MHz": 35.8}, "Cl3": {"Vzz_1e21_V_per_m2": 35.4, "asymmetry": 0.17, "Vzz_axis": "towards a neighbouring C", "isotope": "35Cl", "quadrupole_coupling_size_MHz": 70.0, "highest_NQR_line_MHz": 35.2}}}, "structure": {"cell": {"a": 6.44, "b": 8.383, "c": 13.56, "alpha": 78.86, "beta": 80.05, "gamma": 89.18}, "sites": [["Na", "2i", 0.2445, 0.4277, 0.0165], ["C", "2i", 0.2515, 0.5769, 0.5029], ["C", "2i", 0.2635, 0.4386, 0.457], ["C", "2i", 0.2794, 0.727, 0.4335], ["C", "2i", 0.3015, 0.4575, 0.3514], ["C", "2i", 0.3159, 0.7328, 0.33], ["C", "2i", 0.339, 0.8941, 0.2564], ["O", "2i", 0.0806, 0.5348, 0.8779], ["O", "2i", 0.142, 0.2756, 0.7789], ["O", "2i", 0.1444, 0.1552, 0.0538], ["O", "2i", 0.1757, 0.8249, 0.7344], ["O", "2i", 0.1709, 0.9554, 0.2326], ["O", "2i", 0.268, 0.8973, 0.963], ["O", "2i", 0.4227, 0.6256, 0.0726], ["O", "2i", 0.4775, 0.0484, 0.7761], ["N", "2i", 0.215, 0.5673, 0.604], ["N", "2i", 0.3283, 0.5999, 0.2881], ["H", "2i", 0.0283, 0.2037, 0.7735], ["H", "2i", 0.0586, 0.8982, 0.7287], ["H", "2i", 0.0978, 0.4458, 0.84], ["H", "2i", 0.1211, 0.6351, 0.8285], ["H", "2i", 0.1626, 0.0965, 0.1217], ["H", "2i", 0.1284, 0.8702, 0.9494], ["H", "2i", 0.2025, 0.0776, 0.0108], ["H", "2i", 0.1949, 0.4578, 0.6527], ["H", "2i", 0.2082, 0.6701, 0.6337], ["H", "2i", 0.266, 0.2072, 0.7782], ["H", "2i", 0.2964, 0.893, 0.7343], ["H", "2i", 0.3577, 0.9345, 0.8966], ["H", "2i", 0.3683, 0.7293, 0.0408], ["H", "2i", 0.389, 0.6185, 0.1468], ["Cl", "2i", 0.2295, 0.251, 0.5354], ["Cl", "2i", 0.2644, 0.9053, 0.4785], ["Cl", "2i", 0.3158, 0.2886, 0.2949]], "relaxed_in": "r²SCAN+rVV10", "starting_structure": "a measured one from the Crystallography Open Database"}, "ground_state": {"method": "r²SCAN+rVV10", "program": "dft", "energy_above_hull_meV_per_atom": 167, "magnetic_order": "none"}, "notes_on_the_results": {"notes": ["By Löwdin's projections, Cl1's p orbital along the axis of Vzz holds 1.26 electrons, and the two across it 1.93 each on average; Cl2's p orbital along the axis of Vzz holds 1.25 electrons, and the two across it 1.93 each on average; Cl3's p orbital along the axis of Vzz holds 1.26 electrons, and the two across it 1.93 each on average. These counts move charge from anions to cations, so they compare only between sites with like neighbours, and to about 0.03 electron. In our tests such counts followed large changes of a gradient, but not always those of about 10%.", "Where the asymmetry is near 1, Vzz's sign and axis say little."]}, "run_times": {"this_property": ["r²SCAN+rVV10 single point with electric field gradients (68 atoms, 72 k-points): 40 s on 16 vCPUs (AMD EPYC).", "r²SCAN+rVV10 single point (68 atoms, 72 k-points): 55 s on 16 vCPUs (AMD EPYC).", "Together these used 25 vCPU-minutes."]}}